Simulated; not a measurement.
{"formula": "SrPuO4", "space_group": "C2/m", "property": "magnetic ground state among collinear orders", "method": {"name": "r²SCAN", "program": "dft", "known_error": "On compounds of Ce, Yb and the actinides in our tests, it told rightly whether a magnet has a net moment or is an antiferromagnet in 29 of 41, and gave moments to 30 of 43 that have no magnetic order."}, "notes": ["The moments are spins alone, and a site's is that within a sphere whose radius is about 0.4 of its atom's shortest bond.", "A label such as O1 counts that element's sites, in the structure's order.", "The values with spin–orbit coupling rest on a further run, with no atom moved and the spins started along c. All the others leave it out.", "A partly filled 5f shell has several states in r²SCAN, and a calculation can end in one that is up to 0.1 eV per atom above the lowest, with another gap and another ranking of the magnetic orders. An order of the 5f electrons can distort a crystal far more here than it really does: in our tests it strained a cubic one by 3.5%.", "The moments on plutonium are the spins alone, without the orbital moment, which opposes the spin and is usually as large or larger. The real moments on plutonium, and their order, may be quite different, or they may vanish.", "r²SCAN puts the filled 5f levels of plutonium too high and the empty ones too low, so the real gap may be much wider than r²SCAN's, as it was by 1.5 to 2 eV in our tests of three dioxides."], "caution": "Some of these results are doubtful; see the notes after them.", "structure": {"cell": {"a": 7.053, "b": 3.824, "c": 6.489, "beta": 111.03}, "sites": [["Sr", "2a", 0, 0, 0], ["Pu", "2d", 0, 0.5, 0.5], ["O", "4i", 0.1384, 0, 0.4263], ["O", "4i", 0.3852, 0, 0.1794]], "relaxed_in": "r²SCAN", "starting_structure": "a calculated one from the Materials Project"}, "values": {"magnetic_order": "ferromagnetic", "kind_of_order_is_decided_in_this_method": false, "net_moment_μB_per_formula_unit": 2.0, "magnetisation_T": 0.29, "site_moments_μB": {"Pu": 1.99, "O1": -0.1, "O2": -0.11}, "with_spin_orbit": {"sizes_of_spin_moments_μB": {"Pu": 1.84}, "net_spin_moment_μB_per_formula_unit": 1.93}, "without_it_on_the_same_k_points": {"sizes_of_spin_moments_μB": {"Pu": 1.99}, "net_spin_moment_μB_per_formula_unit": 2.0}, "list_of_orders_from_another_structure_or_filling": [{"order": "parallel spins", "energy_meV_per_magnetic_atom": 0}, {"order": "spins opposed in none of the Pu–Pu pairs at 3.82 Å, none at 4.01 Å and all at 6.46 Å", "energy_meV_per_magnetic_atom": 0.1}, {"order": "spins opposed in all of the Pu–Pu pairs at 3.82 Å, half at 4.01 Å and half at 6.46 Å", "energy_meV_per_magnetic_atom": 21}, {"order": "spins opposed in none of the Pu–Pu pairs at 3.82 Å, all at 4.01 Å and all at 6.46 Å", "energy_meV_per_magnetic_atom": 22}]}, "ground_state": {"method": "r²SCAN", "program": "dft", "energy_above_hull_meV_per_atom": 68}, "notes_on_the_results": {"notes": ["By their coarse meshes of k-points, the list's energies can be several meV off.", "The runs in the list of orders had another structure, spin state or filling of the orbitals than the ground state, so their energies don't measure the coupling of its spins.", "The crystal's relaxation began in space group R-3m with 6 atoms in the primitive cell, and didn't keep that symmetry.", "The crystal lies 68 meV per atom above another structure of this formula, one built by analogy with a form of BaNpO₄, in space group Pbcm.", "The magnetic order is undecided, since the lowest states are too close to rank with confidence. One of them has opposed spins and no net moment, and the values are for another.", "This is the lowest state found from 18 collinear starts. The list's distances and energies, per Pu, are from rougher runs with fewer k-points, on one structure close to the final one. With the two compared states relaxed and with the full k-points, the best other state lies 0.1 meV per Pu higher. In the rougher runs, an opposed order at +0.1 meV per Pu has a gap in r²SCAN that is 0.21 eV wider than parallel spins'. The list leaves out further states, from +22 up.", "The starting structure's symmetry leaves electrons in a partly filled degenerate level, so strains that split it were tried too, and led to this state.", "Parallel spins gain 149 meV per Pu on leaving the crystal's symmetry, under which the electrons share a degenerate level's orbitals equally. That comes from filling some of those orbitals rather than others, together with the distortion, and mostly from the filling if the atoms hardly move.", "Spin–orbit coupling, which the search of orders leaves out, splits an f shell's levels by itself, so the real crystal may gain nothing by distorting."]}}